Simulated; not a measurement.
{"formula": "Y2PtAl3", "space_group": "R-3m", "property": "electric field gradients and quadrupole couplings", "method": {"name": "r²SCAN", "program": "dft", "known_error": "These runs use's own PAW data, which differ from the ground state's."}, "notes": ["The gradients are for atoms at rest. Vzz is the tensor's principal value of largest size. A coupling is the size of eQVzz/h, for the isotope's tabulated quadrupole moment Q (Stone, IAEA, INDC(NDS)-0833, 2021).", "Spin–orbit coupling is left out, which can move the gradients at and beside Pt. In our tests it moved some heavy elements' by next to nothing, and Bi's in Bi₂Se₃ by over half.", "We haven't compared a gradient at Pt with measurement, so the known error doesn't cover it."], "caution": "Some of these results are doubtful; see the notes after them.", "structure": {"cell": {"a": 5.51, "c": 13.211}, "sites": [["Y", "6c", 0, 0, 0.3748], ["Pt", "3a", 0, 0, 0], ["Al", "9d", 0.5, 0, 0.5]], "relaxed_in": "r²SCAN", "starting_structure": "a calculated one from the Alexandria database"}, "values": {"sites": {"Y": {"Vzz_1e21_V_per_m2": 2.65, "asymmetry": 0.0}, "Pt": {"Vzz_1e21_V_per_m2": 6.6, "asymmetry": 0.0, "Vzz_axis": "along c"}, "Al": {"Vzz_1e21_V_per_m2": 1.24, "asymmetry": 0.49, "isotope": "27Al", "quadrupole_coupling_size_MHz": 4.4, "highest_NQR_line_MHz": 1.27}}}, "ground_state": {"method": "r²SCAN", "program": "dft", "energy_above_hull_meV_per_atom": 48, "magnetic_order": "none"}, "notes_on_the_results": {"notes": ["By Löwdin's projections in the DFT code, Pt's d orbitals hold 8.99 electrons, and dxy + dx²−y² − (dxz + dyz)/2 − dz² is +0.01, with z along the axis of Vzz. These counts move charge from anions to cations, so they compare only between sites with like neighbours, and to about 0.03 electron. A positive imbalance makes Vzz more positive, but uneven p orbitals, which aren't counted, often outweigh it.", "The gradient at Pt is what is left of large parts that cancel.", "At Y and Al, a coarser mesh of k-points may change the gradient by up to a quarter, or by 0.04 × 10²¹ V/m² where it is small."]}, "run_times": {"this_property": ["r²SCAN single point with electric field gradients (6 atoms, 15×15×15 k-mesh): 88 s on 4 vCPUs (Intel Xeon).", "r²SCAN single point with electric field gradients on a coarser k-mesh as a check (6 atoms, 12×12×12 k-mesh): 14 s on 4 vCPUs (Intel Xeon).", "r²SCAN single point (6 atoms, 9×9×9 k-mesh): 8 s on 4 vCPUs (AMD EPYC).", "Together these used 7.3 vCPU-minutes."]}}